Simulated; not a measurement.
{"formula": "C24H16Cl4Cu2FeN8", "space_group": "P-1", "property": "Mössbauer parameters", "of": {"nucleus": "57Fe"}, "method": {"name": "r²SCAN+rVV10", "program": "dft", "known_error": "In our tests its isomer shifts missed 37 measured ones by 0.07 mm/s on average, and its splittings were typically a quarter off, but far more in FeSi, FeP and FeSe and where d orbitals are nearly degenerate."}, "notes": ["The parameters are for atoms at rest. Velocities are for the γ ray of 14.41 keV. The splitting has the sign of eQVzz, for the excited level's tabulated quadrupole moment Q of +160 mb (Stone, IAEA, INDC(NDS)-0833, 2021).", "The isomer shift is against α-iron, at room temperature, from the density at the nucleus by a straight line that is fitted to the measured shifts of 37 sites.", "The remaining notes are on the crystal's structure and ground state.", "r²SCAN+rVV10 puts Cu's and Ag's filled d levels too high, so such a compound's gap is typically 0.6 to 1.1 eV too narrow, and can close."], "caution": "The crystal's structure or ground state is in some doubt; see the notes after the results.", "values": {"sites": {"Fe": {"isomer_shift_mm_per_s": 0.27, "quadrupole_splitting_mm_per_s": 0.73, "Vzz_1e21_V_per_m2": 4.14, "asymmetry": 0.57, "Vzz_axis": "towards a neighbouring N"}}}, "structure": {"cell": {"a": 7.585, "b": 8.183, "c": 10.012, "alpha": 92.59, "beta": 90.1, "gamma": 87.82}, "sites": [["Cu", "2i", 0.4836, 0.2939, 0.8181], ["Fe", "1a", 0, 0, 0], ["C", "2i", 0.023, 0.4548, 0.2158], ["C", "2i", 0.0052, 0.6696, 0.8792], ["C", "2i", 0.0555, 0.1313, 0.2723], ["C", "2i", 0.0744, 0.4152, 0.3437], ["C", "2i", 0.0881, 0.2507, 0.3713], ["C", "2i", 0.2754, 0.1882, 0.853], ["C", "2i", 0.3029, 0.8036, 0.1268], ["C", "2i", 0.407, 0.7305, 0.6123], ["C", "2i", 0.4101, 0.5692, 0.6492], ["C", "2i", 0.466, 0.3566, 0.1479], ["C", "2i", 0.4641, 0.8532, 0.7002], ["C", "2i", 0.4728, 0.1925, 0.1764], ["N", "2i", 0.0136, 0.1709, 0.1472], ["N", "2i", 0.1651, 0.1152, 0.902], ["N", "2i", 0.1866, 0.878, 0.079], ["N", "2i", 0.4749, 0.5258, 0.7676], ["H", "2i", -0.0062, 0.4182, 0.8095], ["H", "2i", 0.0433, 0.6443, 0.9803], ["H", "2i", 0.067, 0.0025, 0.2917], ["H", "2i", 0.1038, 0.5095, 0.4187], ["H", "2i", 0.3607, 0.4726, 0.5834], ["H", "2i", 0.4101, 0.3966, 0.0544], ["H", "2i", 0.4265, 0.1021, 0.1036], ["H", "2i", 0.46, 0.9799, 0.6732], ["Cl", "2i", 0.1516, 0.1938, 0.5294], ["Cl", "2i", 0.3339, 0.7747, 0.4533]], "relaxed_in": "r²SCAN+rVV10", "starting_structure": "a measured one from the Crystallography Open Database"}, "ground_state": {"method": "r²SCAN+rVV10", "program": "dft", "energy_above_hull_meV_per_atom": 336, "magnetic_order": "none"}, "notes_on_the_results": {"notes": ["By Löwdin's projections, Fe's d orbitals hold 6.59 electrons, and dxy + dx²−y² − (dxz + dyz)/2 − dz² is +0.03, with z along the axis of Vzz. These counts move charge from anions to cations, so they compare only between sites with like neighbours, and to about 0.03 electron. A positive imbalance makes Vzz more positive, but uneven p orbitals, which aren't counted, often outweigh it.", "The remaining notes are on the crystal's structure and ground state.", "Its volume ends 12% smaller and its cell's a ends 8% shorter than in the measured structure from which it began. The calculation leaves out thermal and zero-point expansion.", "An atom of Fe has a shortest bond of 1.89 Å, against 2.14 in the starting structure. So it may have ended in a lower spin state than the real crystal's, and then the structure, moments and gap aren't the real one's."]}, "run_times": {"this_property": ["r²SCAN+rVV10 single point with electric field gradients (55 atoms, 64 k-points): 36 s on 16 vCPUs (AMD EPYC).", "r²SCAN+rVV10 single point (55 atoms, 64 k-points): 55 s on 16 vCPUs (AMD EPYC).", "Together these used 24 vCPU-minutes."]}}